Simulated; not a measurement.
{"formula": "Mg2Pd3As", "space_group": "R-3m", "property": "relaxed structure and formation energy", "method": {"name": "r²SCAN", "program": "dft", "known_error": "On alloys and other crystals with few anions or none in our tests, it missed measured formation enthalpies by 0.05 eV per atom and volumes by 1.5% on average. Its competing phases and elements may have used any of our builds. Put on one zero, their energies agreed within 0.13 meV per atom in nine of ten, but about one magnetic run in fifty ended in another state."}, "notes": ["A learned potential took the relaxation's first steps, and DFT finished it. No distortion of lower symmetry was looked for, except any that an order of spins or orbitals brings, so the crystal may be unstable against one.", "The hull is built from a list of measured and predicted phases of these elements, in the same method. Most of those were relaxed by a learned potential and then loosely by DFT, which in a few left the potential's cell as it was.", "In our tests the cohesive energies of 22 transition metals missed by 0.4 eV per atom on average, and a compound carries its elements' errors in proportion.", "The states at the Fermi level are averaged over about 0.1 eV.", "The formation energy is relative to hcp Mg, fcc Pd (ferromagnetic in r²SCAN, unlike the real metal; the moments lower that metal by about 10 meV per Pd atom) and black As (not its usual form).", "Our list of phases has no other structure of this formula, so none was compared."], "values": {"formation_energy_eV_per_atom": -0.579, "energy_above_hull_meV_per_atom": 77, "cohesive_energy_eV_per_atom": 3.68, "band_gap_eV": 0.0, "states_at_fermi_level_per_eV_per_atom": 0.53, "unenhanced_sommerfeld_coefficient_mJ_per_K2_per_mol_of_atoms": 1.26, "density_g_per_cm3": 7.36, "volume_Å3_per_atom": 16.65, "magnetic_order": "none", "dimensions_of_bonding": 3, "is_polar": false, "nearest_neighbours_Å": {"Pd–As": 2.49, "Mg–Pd": 2.85}, "neighbours": {"Mg": "9 Pd (3 at 2.85 and 6 at 3.11 Å), 4 Mg (1 at 2.94 and 3 at 3.29 Å) and 3 As at 3.19 Å", "Pd": "2 As at 2.49 Å, 4 Pd at 2.74 Å and 6 Mg (2 at 2.85 and 4 at 3.11 Å)", "As": "6 Pd at 2.49 Å and 6 Mg at 3.19 Å"}, "lowest_mixture_of_other_formulas": [{"formula": "Mg2Pd5As", "space_group": "Pbam", "share_of_atoms": 0.741, "formation_energy_eV_per_atom": -0.615, "structure_is_from": "Alexandria"}, {"formula": "Mg3As2", "space_group": "Ia-3", "share_of_atoms": 0.185, "formation_energy_eV_per_atom": -0.794, "structure_is_from": "the Materials Project"}, {"formula": "MgPd", "space_group": "Pm-3m", "share_of_atoms": 0.074, "formation_energy_eV_per_atom": -0.717, "structure_is_from": "the Materials Project"}], "energy_above_that_mixture_meV_per_atom": 77}, "structure": {"cell": {"a": 5.476, "c": 11.542}, "sites": [["Mg", "6c", 0, 0, 0.3725], ["Pd", "9d", 0.5, 0, 0.5], ["As", "3a", 0, 0, 0]], "relaxed_in": "r²SCAN", "before_relaxation": {"source": "a calculated one from the Alexandria database", "space_group": "R-3m", "cell": {"a": 5.52, "c": 11.675}, "sites": [["Mg", "6c", 0, 0, 0.373], ["Pd", "9d", 0.5, 0, 0.5], ["As", "3a", 0, 0, 0]]}}, "notes_on_the_results": {"notes": ["Through its 3 As, Mg shares edges with 3 Mg, and corners with 9 Mg (Mg–As–Mg 118 to 180°). That count leaves out Pd.", "No lower state came from starting with parallel spins."]}, "run_times": {"relaxation_and_ground_state": ["The learned potential PET-MAD, first guess at the structure, which DFT may not use (6 atoms): 14 s on 4 vCPUs (AMD EPYC).", "r²SCAN single point, 5 runs (6 atoms): from 11 s (7×7×7 k-mesh, light settings) to 21 s (10×10×10 k-mesh) on 4 vCPUs (Intel Xeon), summing to 78 s.", "r²SCAN relaxation (6 atoms, 500 k-points, 5 steps): 24 s on 4 vCPUs (Intel Xeon).", "r²SCAN single point with band energies (6 atoms, 484 k-points, bands at 247 k-points): 27 s on 4 vCPUs (Intel Xeon).", "Together these used 9.5 vCPU-minutes."]}}